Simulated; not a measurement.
{"formula": "Ti2O3F", "space_group": "Pmn2_1", "property": "magnetic ground state among collinear orders", "method": {"name": "r²SCAN+U (U = 1.4 eV on Ti)", "program": "dft", "known_error": "On oxides and halides with a U in our tests, it told rightly whether a magnet has a net moment or is an antiferromagnet in 158 of 184, missed measured ordered moments by 0.3 μB on average, and gave an order to 10 of 11 that really have none. Its competing phases and elements may have used one too. Put on one zero, their energies agreed within 0.13 meV per atom in nine of ten, but about one magnetic run in fifty ended in another state."}, "notes": ["The moments are spins alone, and a site's is that within a sphere whose radius is about 0.4 of its atom's shortest bond.", "A label such as Ti1 counts that element's sites, in the structure's order.", "The polarisation is averaged over about 0.1 eV.", "A U can give moments to a compound with one d electron that really has none, as it does the metal SrVO₃, and VO₂, whose ions really pair."], "caution": "Some of these results are doubtful; see the notes after them.", "structure": {"cell": {"a": 2.98, "b": 9.37, "c": 4.715}, "sites": [["Ti", "2a", 0, 0.1152, 0], ["Ti", "2a", 0, 0.6148, 0.0655], ["O", "2a", 0, 0.482, 0.7513], ["O", "2a", 0, 0.7767, 0.3349], ["O", "2a", 0, 0.9709, 0.7276], ["F", "2a", 0, 0.2726, 0.3399]], "relaxed_in": "r²SCAN+U (U = 1.4 eV on Ti)", "starting_structure": "a calculated one, made by putting other elements into a structure from the Materials Project or the Crystallography Open Database and relaxing it with the learned potential PET-OMat"}, "values": {"magnetic_order": "ferromagnetic", "kind_of_order_is_decided_in_this_method": true, "net_moment_μB_per_formula_unit": 1.0, "magnetisation_T": 0.18, "site_moments_μB": {"Ti1": 0.24, "Ti2": 0.48}, "spin_polarisation_at_fermi_level_percent": 100, "whole_band_gap_of_the_insulating_spin_eV": 3.53, "list_of_orders": [{"order": "parallel spins", "energy_meV_per_magnetic_atom": 0}, {"order": "parallel spins with other moments on Ti", "energy_meV_per_magnetic_atom": 2.7}, {"order": "spins opposed in none of the Ti2–Ti2 pairs at 3.52 Å, all of the Ti1–Ti1 pairs at 3.53 Å, none of the Ti1–Ti2 pairs at 3.58 Å and none at 3.97 Å", "energy_meV_per_magnetic_atom": 7.8}]}, "ground_state": {"method": "r²SCAN+U", "program": "dft", "energy_above_hull_meV_per_atom": 25}, "notes_on_the_results": {"notes": ["By their coarse meshes of k-points, the list's energies can be several meV off.", "This is the lowest state found from 21 collinear starts. The list's distances and energies, per magnetic atom, are from rougher runs with fewer k-points, on the structure relaxed from parallel spins. The list leaves out further states, from +7.8 up. The atoms that count as magnetic here are half of the Ti.", "The electrons with a U may settle in several states, and this is the lowest that a search found in this cell.", "It is a half-metal, with its gap in the minority spin.", "The crystal comes out as a metal with its U, which suits insulators: a U favours moments, and an order of charges or orbitals that would open a gap can be missed."]}}